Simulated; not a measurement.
{"title": "A matched pair for the selective deposition of Ru: Ru(tmm)(CO)₃, with Si(nPr)(OMe)₃ as the inhibitor, on oxidised Ru and on SiO₂", "precursor": "Ru(tmm)(CO)₃ [tricarbonyl(trimethylenemethane)ruthenium]", "inhibitor": "Si(nPr)(OMe)₃ [trimethoxy(propyl)silane]", "co-reactant": "H₂ [hydrogen]", "series": ["Selective deposition: Ru(tmm)(CO)₃ [tricarbonyl(trimethylenemethane)ruthenium], after Si(nPr)(OMe)₃ [trimethoxy(propyl)silane], on two surfaces. The first is each member in turn, and the second is amorphous SiO₂ with 4.1 OH per nm²", "Selective deposition: Ru(tmm)(CO)₃ [tricarbonyl(trimethylenemethane)ruthenium], after each inhibitor, on two surfaces. The first is a disordered RuO₂ layer on Ru(0001), with 3.8 OH per nm² (a model of ruthenium's native oxide), and the second is amorphous SiO₂ with 4.1 OH per nm²"], "method": "Plane-wave PAW DFT, on periodic slabs. Learned potentials quenched any glass and proposed the poses and paths, and r²SCAN+rVV10 refined the lowest, so it gives the structures, bond lengths and charges. The other functionals' energies are single points on those structures, with hybrids only where the slab has a gap. A lower pose or path may exist, and only a few sorts of first reaction were searched. On a layer those were up to three sorts at what is left of the surface, and one attack on the inhibitor.", "known_errors": "Such calculations failed our test of whether they predict a measured selectivity. A kinetic rule, which we fixed beforehand, turned their energies into a call of growth on one surface, on the other, or with no selectivity. It was right for 22 of 50 published cases (44%), where always saying “no selectivity” is right for 25. Of the 25 selective cases it got 6 and had 3 backwards, and it called 9 of the other 25 selective. Where all the functionals agreed it was right for 19 of 38. On 24 further cases it got 11, as does that same guess. This tests the slabs, the energies and that rule together, and says nothing of any one energy's accuracy. The simpler comparisons of rates that are given here weren't tested themselves, and neither they nor the methods' agreement should be read as a forecast of whether or where a film grows. Each surface is one small, ideal patch, which is taken to stay as it is. A rate is that of the most reactive site that was found, however scarce, so a face with few such sites can seem as reactive as one with many. Steps, grain boundaries, dirt, later reactions, the precursor's decomposition in the gas and the growth of nuclei are left out, so a ratio of first steps' rates isn't a film's selectivity. This method's transition states missed our check against measurements: r²SCAN+rVV10 put 18 of 19, mostly of small molecules on silicon and metals, lower against the gas than experiments do, and was off by 0.38 eV on average (76% of their mean size, or 3.7 decades in a rate at 250 °C), and rev-vdW-DF2 by 0.30 eV (59%). A second check judged r²SCAN+rVV10's mean errors by pass marks that we fixed beforehand. Its measurements are mostly of small molecules, and its desorptions mostly of weakly bound ones, near 200 K. The 55 free-energy barriers to desorption from metals were 22% off, mostly too high, which passes, but is no better than guessing one value for all (rev-vdW-DF2 was 30% off, mostly too low, and misses). Without Au and Ag r²SCAN+rVV10's error is 32%, which would miss. The 31 on bare oxides and graphite were 18% off, which passes (rev-vdW-DF2 was 29% off, and misses). The 20 prefactors of desorption were 1.5 decades off, mostly too high, which only just passes, but is no better than guessing one value for all. The 16 free-energy barriers to a first reaction on metals were 26% off, mostly too low, which misses (rev-vdW-DF2 was 26% off, mostly too low, and misses). The 14 free-energy barriers to a layer's decomposition on metals were 51% off, mostly too high, which misses, and is no better than guessing one value for all (rev-vdW-DF2 was 50% off, and misses). The worst was four times too high, in a perfect layer that left its fragments no free site, and 3 more layers gave no value. The 10 chances that a precursor reacts at a collision were 4.2 decades off, too high in 8, which misses, and is no better than guessing one value for all (rev-vdW-DF2 was 4.0 decades off, too high in 8, and misses). About half of those references are our estimates from the dose that saturates a face, whereas the calculation is for its best site. The 12 chances that H₂ or CH₄ reacts at a collision with a metal were 1.6 decades off, too high in 12, which passes (rev-vdW-DF2 was 1.0 decades off, too high in 10, and passes). The 43 full layers' densities were 27% off, which misses. On metals the outcome was right for 42 of 43 molecules that react on heating, and 18 of 27 that leave whole, which misses. Another 5 of its slowest cases hadn't ended. No rate was checked for a precursor of Mo, Ru or Hf, on a native oxide, or for any precursor on a layer. The SiO₂ slab isn't in its lowest form. The values here count from the slab as it was prepared, unless they say otherwise.", "definitions": "Energies are electronic ones, in eV, with no zero-point term. A binding energy, a top and a reaction energy count from the surface and the molecule apart, and are negative where they lie lower. A reaction's top is its highest saddle, or what stands in for one, and its products may lie higher still. Its barrier is that top above the whole molecule's bound state, as it's given. No barrier was searched between that state and the gas or a path's start, so the desorption barrier is taken as the binding's size. A reaction's values are those of the site where its path was followed, and its product may lie lower at another. A table of the fastest reaction's rates takes each method's own fastest at each temperature. But on a layer each reaction's way in from the gas was followed too, and gives the top where it's the harder step. A layer's loss counts from the intact layer, with any co-reactant apart. It's that of one of the better-held molecules, so a weaker one may go sooner, and the last ones later. A method that has no value for it is given r²SCAN+rVV10's in the fates. Those and the uptakes are a freshly dosed layer's, before any co-reactant. A star marks what is bound to the surface, and ·H a molecule or ligand that has taken up a hydrogen.", "rates": {"about": "Rates are by transition-state theory, from each named method's energies on r²SCAN+rVV10's structures, with a value for each temperature. The spread is the range of the methods' logarithms. rev-vdW-DF2 and optB88-vdW are close kin, so their agreement shows little. Gases are ideal, with their translation, rigid rotation, symmetry number and spin. Calculated vibrations are r²SCAN+rVV10's harmonic ones, of the whole molecule and of the surface's light atoms that it engages. A small imaginary one counts as real, and any under 50 cm⁻¹ is raised to that. Estimated vibrations come from a rule of ours, which turns a gas's rigid motions into soft vibrations and is fitted to calculated ones, so their prefactors are only typical ones. On 919 calculated states, most of them outside that fit, it misses the free energy's thermal part by 12% on average (about 13-fold in a rate at 280 °C), and by far more with bulky ligands, so it's shifted to match a like calculated state where there is one. For a bulky precursor that is bonded or reacting on an insulator's layer, that shift instead comes from fits of ours to how tightly its structure is held, made on about 4,000 calculated states. With each face left out in turn, they miss those states' thermal part by 5% on average (about threefold in a rate at 250 °C). They're less sure in the most crowded states, and at a top that is no saddle. Every site is taken to cover 0.2 nm², to match the calculated one, to ignore its neighbours and to trap each molecule that strikes it while it's empty. Desorption follows from that by detailed balance. “At once” marks a constant over kT/h, about 10¹³ s⁻¹, where this theory fails and no spread is given. A reaction's rate is how fast an unreacted site is converted for good, if that were its only reaction. A product can fall back until its by-product leaves, or until a further step uses it up, which is assumed to take a second. Only the time that a site spends unreacted is counted, so a rate can exceed that step's. A layer's group that leaves as a molecule counts as lost only once it's in the gas. The rate includes the wait for a molecule, so it can't exceed the collisions, and methods that all reach that limit may still differ on the barrier. Tunnelling, other conformers and a weakly bound molecule's free gliding are left out, so the spread isn't the whole error. These are single steps on an ideal face, and not rates of growth.", "celsius": [150, 250, 350], "pressures_Pa": {"precursor": 10, "inhibitor": 100, "co-reactant": 100}}, "surfaces": {"oxidised Ru": {"is": "a disordered RuO₂ layer on Ru(0001), with 3.8 OH per nm² (a model of ruthenium's native oxide)", "note": "This is one patch of 1.6 nm², whose sites differ from each other and from other patches', and it has many forms of much the same energy. Its thickness and oxygen content were set, and not calculated. In r²SCAN+rVV10 some of its Ru have weak moments, which weren't checked against a measurement.", "work_function_eV": {"r²SCAN+rVV10": 5.54}}, "SiO₂": {"is": "amorphous SiO₂ with 4.1 OH per nm²", "note": "This is one patch of 1.5 nm² of one glass, whose sites differ from each other and from other patches'. It has strained small rings, and hollows about 5 Å deep.", "its_form_here": "These are the values of another form of the surface, 0.02 eV below the prepared one in r²SCAN+rVV10, to which it relaxed once a molecule was taken off.", "slab's_band_edges_from_the_vacuum_eV": {"r²SCAN+rVV10": {"highest_filled": -7.92, "lowest_empty": -1.73}, "HSE06-D3(BJ)": {"highest_filled": -8.86, "lowest_empty": -1.55}}}}, "precursor_on_the_clean_surfaces": {"oxidised Ru": {"cell": "1.57 nm², 132 atoms before the gas, 1×1 k-points and 540 eV", "whole_molecule": {"held_by": "3 bonds between its C and the face's Ru and 1 bond between its Ru and the face's O", "shortest_distances_Å": {"its C to the face's Ru": 1.89, "its Ru to the face's O": 1.97}, "its_most_stretched_bond": "Ru–C, by 44%", "bader_charge_of_the_bound_molecule_e": 0.23, "binding_energy_eV": {"r²SCAN+rVV10": -1.14, "rev-vdW-DF2": -0.59, "optB88-vdW": -0.79, "spread": "0.55 eV (48%)"}, "vibrations": "calculated", "desorption": {"log10_prefactor_per_second_at_250_C": 19.6, "log10_rate_constant_per_second": {"r²SCAN+rVV10": [7.1, 9.5, 11.1], "rev-vdW-DF2": ["at once", "at once", "at once"], "optB88-vdW": [11.3, 12.9, "at once"]}}}, "fastest_reaction_by_r²SCAN+rVV10_at_250_C": {"equation": "O–H* + Ru(tmm)(CO)₃ → O–Ru(CO)₃(tmm·H)*", "sort": "addition of the face's O–H to its tmm ligand and its Ru", "lengths_at_its_top_Å": {"O–H, parting": 1.0, "H–C, forming": 1.8, "Ru–O, forming": 2.73}, "bader_charge_of_the_gas's_atoms_at_its_end_e": 0.48, "barrier_eV": {"r²SCAN+rVV10": 1.05, "rev-vdW-DF2": 0.7, "optB88-vdW": 0.6, "spread": "0.45 eV (43%)"}, "top_eV": {"r²SCAN+rVV10": -0.09, "rev-vdW-DF2": 0.11, "optB88-vdW": -0.19, "spread": "0.30 eV"}, "reaction_energy_eV": {"r²SCAN+rVV10": -1.54, "rev-vdW-DF2": -1.25, "optB88-vdW": -1.56, "spread": "0.31 eV (20%)"}, "vibrations": "calculated", "log10_prefactor_per_second_at_250_C": 14.5}, "log10_rate_of_the_fastest_reaction_per_site_per_second": {"r²SCAN+rVV10": [-0.5, -0.7, -2.3], "rev-vdW-DF2": [-2.8, -3.0, -4.6], "optB88-vdW": [0.7, -0.1, -2.2], "spread": [3.5, 2.9, 2.4]}, "other_reactions": [{"equation": "Ru(tmm)(CO)₃ → Ru(tmm)(CO)₂* + CO*, and then CO leaves to the gas", "r²SCAN+rVV10": {"reaction_energy_with_the_by_product_in_the_gas_eV": 0.74}}, {"equation": "Ru(tmm)(CO)₃ → C₇H₅O₃Ru* + H*, by C–H scission", "r²SCAN+rVV10": {"reaction_energy_eV": -0.24}}, {"equation": "Ru(tmm)(CO)₃ → Ru(tmm)(CO)₂* + CO", "r²SCAN+rVV10": {"reaction_energy_with_the_by_product_in_the_gas_eV": 0.33, "the_same_with_the_product_settled_to_a_lower_form_which_the_rates_do_not_use_eV": -0.47}}, {"equation": "Ru(tmm)(CO)₃ → Ru(CO)₃* + tmm*", "r²SCAN+rVV10": {"reaction_energy_eV": -0.67}}]}, "SiO₂": {"cell": "1.45 nm², 101 atoms before the gas, 1×1 k-points and 540 eV", "whole_molecule": {"held_by": "1 hydrogen bond between its O and the face's H", "shortest_distances_Å": {"its O to the face's H": 2.04}, "bader_charge_of_the_bound_molecule_e": 0.04, "binding_energy_eV": {"r²SCAN+rVV10": -0.86, "rev-vdW-DF2": -0.73, "optB88-vdW": -1.06, "HSE06-D3(BJ)": -0.93, "ωB97M-V": -0.89, "spread": "0.33 eV (38%)"}, "vibrations": "calculated", "desorption": {"log10_prefactor_per_second_at_250_C": 17.6, "log10_rate_constant_per_second": {"r²SCAN+rVV10": [8.8, 10.5, 11.6], "rev-vdW-DF2": [10.3, 11.7, 12.7], "optB88-vdW": [6.3, 8.5, 9.9], "HSE06-D3(BJ)": [7.9, 9.8, 11.0], "ωB97M-V": [8.4, 10.2, 11.4], "spread": [4.0, 3.2, 2.8]}}}, "fastest_reaction_by_r²SCAN+rVV10_at_250_C": {"equation": "O–H* + Ru(tmm)(CO)₃ → O–Ru(CO)₃(tmm·H)*", "doubts": ["Some of these results are doubtful; see the notes after them."], "sort": "addition of the face's O–H to its tmm ligand and its Ru", "lengths_at_its_top_Å": {"O–H, parting": 1.51, "H–C, forming": 1.3, "Ru–O, forming": 3.41}, "bader_charge_of_the_gas's_atoms_at_its_end_e": 0.73, "barrier_eV": {"r²SCAN+rVV10": 1.03, "rev-vdW-DF2": 0.96, "optB88-vdW": 0.96, "HSE06-D3(BJ)": 1.05, "ωB97M-V": 1.02, "spread": "0.09 eV (9%)"}, "top_eV": {"r²SCAN+rVV10": 0.17, "rev-vdW-DF2": 0.24, "optB88-vdW": -0.1, "HSE06-D3(BJ)": 0.12, "ωB97M-V": 0.13, "spread": "0.34 eV (200%)"}, "reaction_energy_eV": {"r²SCAN+rVV10": -1.23, "rev-vdW-DF2": -1.05, "optB88-vdW": -1.39, "HSE06-D3(BJ)": -1.19, "ωB97M-V": -1.33, "spread": "0.34 eV (28%)"}, "vibrations": "calculated", "log10_prefactor_per_second_at_250_C": 12.0, "notes_on_the_results": {"doubts": ["By r²SCAN+rVV10 at 250 °C its product mostly falls back, so its rate rests on the assumed further step, and would be higher if that is quicker.", "Its reaction energy is that of a lower form of the product, to which no way was calculated."]}}, "log10_rate_of_the_fastest_reaction_per_site_per_second": {"r²SCAN+rVV10": [-3.4, -3.8, -5.5], "rev-vdW-DF2": [-4.3, -5.5, -6.9], "optB88-vdW": [-0.3, -2.2, -4.2], "HSE06-D3(BJ)": [-2.8, -4.1, -5.8], "ωB97M-V": [-3.0, -3.0, -4.6], "spread": [4.0, 3.3, 2.7]}, "other_reactions": [{"equation": "Ru(tmm)(CO)₃ → Ru(tmm)(CO)₂* + CO", "doubts": ["Some of these results are doubtful; see the notes after them."], "r²SCAN+rVV10": {"reaction_energy_with_the_by_product_in_the_gas_eV": 0.93}, "notes_on_the_results": {"doubts": ["Its saddle is very loose, or another motion's."]}}]}}, "inhibitor_on_the_clean_surfaces": {"oxidised Ru": {"cell": "1.57 nm², 132 atoms before the gas, 1×1 k-points and 540 eV", "doubts": ["Some of these results are doubtful; see the notes after them."], "whole_molecule": {"held_by": "2 bonds between its O and the face's Ru", "shortest_distances_Å": {"its O to the face's Ru": 2.16}, "bader_charge_of_the_bound_molecule_e": 0.25, "binding_energy_eV": {"r²SCAN+rVV10": -1.84, "rev-vdW-DF2": -1.28, "optB88-vdW": -1.6, "spread": "0.56 eV (30%)"}, "vibrations": "calculated", "desorption": {"log10_prefactor_per_second_at_250_C": 20.7, "log10_rate_constant_per_second": {"r²SCAN+rVV10": [0.3, 4.2, 6.8], "rev-vdW-DF2": [7.0, 9.6, 11.4], "optB88-vdW": [3.2, 6.5, 8.8], "spread": [6.7, 5.4, 4.6]}}}, "fastest_reaction_by_r²SCAN+rVV10_at_250_C": {"equation": "Si(nPr)(OMe)₃ → Si(nPr)(OMe)₂* + OMe*", "doubts": ["Some of these results are doubtful; see the notes after them."], "sort": "scission of its Si–OMe bond", "lengths_at_its_top_Å": {"Si–O, parting": 2.05}, "bader_charge_of_the_gas's_atoms_at_its_end_e": 0.36, "top_eV": {"r²SCAN+rVV10": -0.45, "rev-vdW-DF2": 0.08, "optB88-vdW": -0.12, "spread": "0.53 eV (118%)"}, "vibrations": "calculated", "log10_prefactor_per_second_at_250_C": 11.2, "notes_on_the_results": {"doubts": ["Its reaction energy is that of a lower form of the product, to which no way was calculated."]}}, "log10_rate_of_the_fastest_reaction_per_site_per_second": {"r²SCAN+rVV10": [-5.2, -2.1, -2.2], "rev-vdW-DF2": [-3.4, -3.5, -3.5], "optB88-vdW": [-3.1, -1.6, -1.9], "spread": [2.1, 1.9, 1.6]}, "other_reactions": [{"equation": "O–H* + Si(nPr)(OMe)₃ → O–Si(nPr)(OMe)₂* + MeOH", "r²SCAN+rVV10": {"reaction_energy_with_the_by_product_in_the_gas_eV": -0.37, "the_same_with_the_product_settled_to_a_lower_form_which_the_rates_do_not_use_eV": -0.52}}, {"equation": "Si(nPr)(OMe)₃ → C₆H₁₅O₃Si* + H*, by C–H scission", "notes_on_the_results": {"doubts": ["At 250 °C its product mostly falls back."]}}], "notes_on_the_results": {"doubts": ["The face has rearranged under the bound molecule, in that 1 of its Ru–O bonds parted. The binding includes that, and no barrier to it was searched for.", "In r²SCAN+rVV10 the sizes of the face's moments grow by 2 μB in all under the bound molecule, and the binding includes that change."]}}, "SiO₂": {"cell": "1.45 nm², 101 atoms before the gas, 1×1 k-points and 540 eV", "whole_molecule": {"held_by": "2 hydrogen bonds between its O and the face's H", "shortest_distances_Å": {"its O to the face's H": 1.68}, "bader_charge_of_the_bound_molecule_e": 0.07, "binding_energy_eV": {"r²SCAN+rVV10": -1.42, "rev-vdW-DF2": -1.36, "optB88-vdW": -1.7, "HSE06-D3(BJ)": -1.54, "ωB97M-V": -1.47, "spread": "0.34 eV (24%)"}, "vibrations": "calculated", "desorption": {"log10_prefactor_per_second_at_250_C": 20.5, "log10_rate_constant_per_second": {"r²SCAN+rVV10": [4.8, 7.8, 9.9], "rev-vdW-DF2": [5.6, 8.5, 10.4], "optB88-vdW": [1.5, 5.2, 7.6], "HSE06-D3(BJ)": [3.4, 6.7, 8.9], "ωB97M-V": [4.3, 7.4, 9.5], "spread": [4.1, 3.3, 2.8]}}}, "fastest_reaction_by_r²SCAN+rVV10_at_250_C": {"equation": "O–H* + Si(nPr)(OMe)₃ → O–Si(nPr)(OMe)₂* + MeOH", "sort": "exchange of its OMe with the face's O–H", "lengths_at_its_top_Å": {"O–H, parting": 1.36, "Si–O, parting": 1.78, "H–O, forming": 1.08, "Si–O, forming": 2.09}, "top_eV": {"r²SCAN+rVV10": -0.06, "rev-vdW-DF2": -0.04, "optB88-vdW": -0.26, "HSE06-D3(BJ)": -0.07, "ωB97M-V": -0.01, "spread": "0.25 eV"}, "reaction_energy_with_the_by_product_in_the_gas_eV": {"r²SCAN+rVV10": -0.9, "rev-vdW-DF2": -0.85, "optB88-vdW": -1.02, "HSE06-D3(BJ)": -1.0, "ωB97M-V": -0.91, "spread": "0.17 eV (19%)"}, "desorption_barrier_of_the_by_product_eV": {"r²SCAN+rVV10": 0.4, "rev-vdW-DF2": 0.32, "optB88-vdW": 0.43, "HSE06-D3(BJ)": 0.33, "ωB97M-V": 0.39, "spread": "0.11 eV (27%)"}, "vibrations": "calculated", "log10_prefactor_per_second_at_250_C": 12.0}, "log10_rate_of_the_fastest_reaction_per_site_per_second": {"r²SCAN+rVV10": [-3.7, -3.2, -3.2], "rev-vdW-DF2": [-3.4, -3.3, -3.3], "optB88-vdW": [-4.5, -1.6, -1.6], "HSE06-D3(BJ)": [-4.8, -3.0, -3.1], "ωB97M-V": [-4.7, -3.6, -3.6], "spread": [1.4, 2.0, 2.0]}}}, "inhibitor_layers": {"oxidised Ru": {"form": "a layer of SiC₅H₁₃O₂ and CH₃O from Si(nPr)(OMe)₃, held by Si–O bonds (Si(nPr)(OMe)₃ → SiC₅H₁₃O₂* + CH₃O*)", "doubts": ["Some of these results are doubtful; see the notes after them."], "molecules_in_the_cell": 2, "molecules_per_nm2": 1.3, "height_Å": 4.2, "bonds_to_the_face_of_its_largest_fragment": {"Si–O": {"for_each_molecule": 1.0, "mean_Å": 1.65}, "O–Ru": {"for_each_molecule": 0.5, "mean_Å": 2.15}}, "hydrogen_bonds": {"the face's O–H to its O": {"for_each_molecule": 1.5, "mean_Å": 1.99}}, "share_of_the_face_hidden_from_above": 0.7, "widest_opening_from_above_Å": 4.6, "widest_opening_with_one_missing_Å": 7.3, "face's_protons_left_in_the_cell": {"O–H": 6}, "energy_of_adding_the_first_eV": {"r²SCAN+rVV10": -2.2, "rev-vdW-DF2": -1.58, "optB88-vdW": -1.93, "spread": "0.62 eV (28%)"}, "notes_on_the_results": {"doubts": ["Its first molecule's energy is -2.20 eV in r²SCAN+rVV10, where the separate calculation of its reactions on the clean face gave -1.74, at another site or in another pose or cell.", "The program warned of the cell with 2 molecules (lower energy magnetic state)."]}}, "SiO₂": {"form": "a layer of SiC₅H₁₃O₂ from Si(nPr)(OMe)₃, held by Si–O bonds, in place of some of the face's H (Si(nPr)(OMe)₃ + H* → SiC₅H₁₃O₂* + CH₄O)", "molecules_in_the_cell": 4, "molecules_per_nm2": 2.8, "height_Å": 4.7, "bonds_to_the_face": {"Si–O": {"for_each_molecule": 1.0, "mean_Å": 1.64}}, "hydrogen_bonds": {"the face's O–H to its O": {"for_each_molecule": 0.2, "mean_Å": 1.66}}, "share_of_the_face_hidden_from_above": 0.97, "widest_opening_from_above_Å": 0.7, "widest_opening_with_one_missing_Å": 4.2, "face's_protons_left_in_the_cell": {"O–H": 2}, "energy_of_adding_the_first_eV": {"r²SCAN+rVV10": -0.97, "rev-vdW-DF2": -0.94, "optB88-vdW": -1.12, "HSE06-D3(BJ)": -1.1, "ωB97M-V": -1.0, "spread": "0.18 eV (19%)"}, "loss_by_heat": {"equation": "C₅H₁₃O₂Si* + H* → C₃H₈ + C₂H₆O₂Si*", "doubts": ["The step C₅H₁₃O₂Si* + H* → C₃H₈ + C₂H₆O₂Si* uses up a cell's 2 remaining acidic H, so by itself it can take at most 2 of its 4 molecules, and only thins the layer.", "Some of these results are doubtful; see the notes after them."], "top_eV": {"r²SCAN+rVV10": 2.6, "rev-vdW-DF2": 2.54, "optB88-vdW": 2.65, "HSE06-D3(BJ)": 2.67, "ωB97M-V": 2.79, "spread": "0.25 eV (10%)"}, "reaction_energy_with_the_by_product_in_the_gas_eV": {"r²SCAN+rVV10": -0.63, "rev-vdW-DF2": -0.66, "optB88-vdW": -0.49, "HSE06-D3(BJ)": -0.66, "ωB97M-V": -0.55, "spread": "0.17 eV (27%)"}, "vibrations": "calculated", "log10_rate_per_molecule_per_second": {"r²SCAN+rVV10": [-17.2, -11.5, -7.6], "rev-vdW-DF2": [-16.5, -10.9, -7.1], "optB88-vdW": [-17.7, -11.9, -8.0], "HSE06-D3(BJ)": [-17.9, -12.1, -8.1], "ωB97M-V": [-19.4, -13.3, -9.1], "spread": [2.9, 2.4, 2.0]}, "notes_on_the_results": {"doubts": ["A stretch of its way has no located saddle, and a higher one may lie there.", "The step C₅H₁₃O₃Si* + H* → C₅H₁₄O₃Si uses up a cell's 2 remaining acidic H, so by itself it can take at most 2 of its 4 molecules, and only thins the layer.", "The layer is crowded, in that its weakest molecule gains 0.3 eV less than a lone one in r²SCAN+rVV10. Any one molecule's loss can relieve that, so a fast loss may only thin the layer."]}}, "loss_by_H₂": {"equation": "C₅H₁₃O₂Si* + H₂ → C₅H₁₄O₂Si + H*", "doubts": ["Some of these results are doubtful; see the notes after them."], "top_eV": {"r²SCAN+rVV10": 2.55, "rev-vdW-DF2": 2.5, "optB88-vdW": 2.57, "HSE06-D3(BJ)": 2.55, "ωB97M-V": 2.64, "spread": "0.14 eV (5%)"}, "reaction_energy_with_the_by_product_in_the_gas_eV": {"r²SCAN+rVV10": 2.1, "rev-vdW-DF2": 1.87, "optB88-vdW": 2.33, "HSE06-D3(BJ)": 1.99, "ωB97M-V": 2.19, "spread": "0.46 eV (22%)"}, "vibrations": "calculated", "log10_rate_per_molecule_per_second": {"r²SCAN+rVV10": [-28.0, -22.1, -18.1], "rev-vdW-DF2": [-27.4, -21.6, -17.6], "optB88-vdW": [-28.2, -22.2, -18.2], "HSE06-D3(BJ)": [-28.0, -22.1, -18.0], "ωB97M-V": [-29.0, -22.9, -18.7], "spread": [1.6, 1.3, 1.1]}, "notes_on_the_results": {"doubts": ["This is of H₂'s binding. No bound state of the whole molecule was found.", "The layer is crowded, in that its weakest molecule gains 0.3 eV less than a lone one in r²SCAN+rVV10. Any one molecule's loss can relieve that, so a fast loss may only thin the layer."]}}, "notes_on_the_results": {"doubts": ["By r²SCAN+rVV10 this form wouldn't be taken up in 100 s at 100 Pa and then stay for a second, between 100 and 300 °C, so the layer may not form."]}}}, "precursor_on_a_full_layer": {"oxidised Ru": "It wasn't calculated, since this layer isn't shown to stay at any of these temperatures, by any of the methods.", "SiO₂": {"note": "These take the layer as given, though r²SCAN+rVV10 doesn't show it to stay at 150 or 250 or 350 °C.", "cell": "1.45 nm², with 181 atoms in the slab and its layer, 1×1 k-points and a cutoff of 540 eV", "whole_molecule": {"held_by": "no bond or hydrogen bond, going by distances", "shortest_distances_Å": {"its H to an inhibitor's O": 2.31}, "height_of_its_Ru_above_the_undisturbed_layer's_highest_heavy_atom_Å": 2.4, "bader_charge_of_the_bound_molecule_e": -0.01, "binding_energy_eV": {"r²SCAN+rVV10": -0.45, "rev-vdW-DF2": -0.4, "optB88-vdW": -0.62, "HSE06-D3(BJ)": -0.46, "ωB97M-V": -0.5, "spread": "0.22 eV (49%)"}, "vibrations": "estimated", "desorption": {"log10_rate_constant_per_second": {"r²SCAN+rVV10": ["at once", "at once", "at once"], "rev-vdW-DF2": ["at once", "at once", "at once"], "optB88-vdW": [11.5, 12.7, "at once"], "HSE06-D3(BJ)": ["at once", "at once", "at once"], "ωB97M-V": [12.9, "at once", "at once"]}}}, "fastest_reaction_by_r²SCAN+rVV10_at_250_C": {"equation": "[C₅H₁₃O₂Si]* + Ru(tmm)(CO)₃ → [C₅H₁₃O₂Si]Ru(tmm)(CO)₂* + CO, where the inhibitor's group is in square brackets", "doubts": ["Some of these results are doubtful; see the notes after them."], "sort": "an attack at a lone pair of the inhibitor's O", "lengths_at_its_top_Å": {"Ru–C, parting": 2.89, "Ru–O, forming": 2.84}, "barrier_eV": {"r²SCAN+rVV10": 1.73, "rev-vdW-DF2": 1.77, "optB88-vdW": 1.65, "HSE06-D3(BJ)": 1.81, "ωB97M-V": 1.56, "spread": "0.25 eV (14%)"}, "reaction_energy_with_the_by_product_in_the_gas_eV": {"r²SCAN+rVV10": 1.23, "rev-vdW-DF2": 1.31, "optB88-vdW": 1.04, "HSE06-D3(BJ)": 1.27, "ωB97M-V": 0.89, "spread": "0.42 eV (34%)"}, "desorption_barrier_of_the_by_product_eV": {"r²SCAN+rVV10": 0.12, "rev-vdW-DF2": 0.07, "optB88-vdW": 0.14, "HSE06-D3(BJ)": 0.09, "ωB97M-V": 0.12, "spread": "0.07 eV (58%)"}, "vibrations": "estimated", "log10_prefactor_per_second_at_250_C": 13.0, "notes_on_the_results": {"doubts": ["Its saddle wasn't followed down to the reactants and the products."]}}, "log10_rate_of_the_fastest_reaction_per_site_per_second": {"r²SCAN+rVV10": [-16.6, -13.6, -11.5], "rev-vdW-DF2": [-17.6, -14.4, -12.2], "optB88-vdW": [-13.6, -11.2, -9.5], "HSE06-D3(BJ)": [-17.5, -14.3, -12.1], "ωB97M-V": [-13.9, -11.4, -9.6], "spread": [4.0, 3.2, 2.7]}}}, "precursor_on_a_layer_with_one_molecule_missing": {"oxidised Ru": "It wasn't calculated, since this layer isn't shown to stay at any of these temperatures, by any of the methods.", "SiO₂": {"note": "These take the layer as given, though r²SCAN+rVV10 doesn't show it to stay at 150 or 250 or 350 °C.", "cell": "1.45 nm², with 161 atoms in the slab and its layer, 1×1 k-points and a cutoff of 540 eV", "whole_molecule": {"held_by": "no bond or hydrogen bond, going by distances", "shortest_distances_Å": {"its H to the face's O": 2.3}, "height_of_its_Ru_above_the_undisturbed_layer's_highest_heavy_atom_Å": -0.2, "bader_charge_of_the_bound_molecule_e": -0.01, "binding_energy_eV": {"r²SCAN+rVV10": -0.84, "rev-vdW-DF2": -0.77, "optB88-vdW": -1.09, "HSE06-D3(BJ)": -0.84, "ωB97M-V": -0.88, "spread": "0.32 eV (38%)"}, "vibrations": "estimated", "desorption": {"log10_prefactor_per_second_at_250_C": 17.6, "log10_rate_constant_per_second": {"r²SCAN+rVV10": [8.9, 10.6, 11.7], "rev-vdW-DF2": [9.7, 11.2, 12.2], "optB88-vdW": [6.0, 8.2, 9.7], "HSE06-D3(BJ)": [8.8, 10.5, 11.6], "ωB97M-V": [8.4, 10.2, 11.4], "spread": [3.7, 3.0, 2.5]}}}, "log10_rate_of_the_fastest_reaction_per_site_per_second": {"r²SCAN+rVV10": [-11.2, -11.5, -9.8], "rev-vdW-DF2": [-13.8, -13.3, -11.3], "optB88-vdW": [-8.3, -9.0, -7.7], "HSE06-D3(BJ)": [-12.9, -12.6, -10.7], "ωB97M-V": [-10.4, -9.3, -8.0], "spread": [5.5, 4.3, 3.6]}, "other_reactions": [{"equation": "O–H* + Ru(tmm)(CO)₃ → O–Ru(CO)₃(tmm·H)*", "doubts": ["Some of these results are doubtful; see the notes after them."], "r²SCAN+rVV10": {"reaction_energy_eV": -0.36}, "notes_on_the_results": {"doubts": ["At 250 °C its product mostly falls back.", "Its saddle wasn't followed down to the reactants and the products."]}}, {"equation": "[C₅H₁₃O₂Si]* + Ru(tmm)(CO)₃ → [C₅H₁₃O₂Si]Ru(tmm)(CO)₂* + CO, where the inhibitor's group is in square brackets", "doubts": ["Some of these results are doubtful; see the notes after them."], "r²SCAN+rVV10": {"reaction_energy_with_the_by_product_in_the_gas_eV": 1.01}, "notes_on_the_results": {"doubts": ["Its saddle wasn't followed down to the reactants and the products."]}}]}}, "comparison": {"about": "These are calculated steps on ideal slabs, and no forecast of whether or where a film grows, even where the methods agree. A rule that we built on such steps called 22 of 50 published cases of selective deposition rightly (44%), where always saying “no selectivity” gets 25. What follows comes from the same states as the rates above. The precursor's uptake is how often an empty site gains it for at least a second. Where the bound molecule stays that long, every collision is assumed to count, less any that a calculated saddle before that state turns back. Otherwise it's the collisions times the chance of its likeliest reaction that leaves its central atom there. It has a range where a product can fall back or carry that atom off, or where the whole molecule, if it ignored its neighbours, would fill most sites but leaves within a second, as the further step that uses that state up takes a second or no time. Where r²SCAN+rVV10 has a by-product leave within that second, its calculated exit is the further step, and gives no range. By our own criterion the inhibitor stays where a lone molecule takes the layer's form within 100 s at 100 Pa, and then can't return to the gas within a second. A form that loses an H to a metal, or an acidic one to a bare metallic nitride's N or a metal's adsorbed O (whose hop to the metal is assumed), stays instead unless it's over 0.2 eV uphill in free energy, with that H adsorbed or gone as H₂ at 0.1 Pa, and always where we lack the H's energy. The layer is then taken to be complete, unless heat removes one of its molecules, or takes one over the top of a scission on a metal (other than a β hydrogen's), within a second, which may only thin it, and the precursor then has no rate. Nor has it where a form that wouldn't last crosses such a top, or loses one of two fragments other than H, sooner than it returns to the gas. Otherwise, where no form stays the surface is taken to be clean, though a few molecules may still break there, and where only another form does, whose layer wasn't calculated, the precursor has no rate. A layer is full by our own cut-off on what a further molecule gains, and a missing molecule's site is as it was before the inhibitor came. Further bonds, cross-links and reactions of a molecule's leftover ligands are left out, and only a few sorts of loss were searched. A form that has given off a by-product is assumed not to return, though on a hydroxylated oxide it might, by taking a neighbouring OH's proton.", "the_inhibitor's_fate": {"oxidised Ru": {"r²SCAN+rVV10": ["doesn't stay by the paths that were found", "doesn't stay by the paths that were found", "has no known fate (its layer's energies and a lone molecule's disagree)"], "rev-vdW-DF2": ["doesn't stay by the paths that were found", "doesn't stay by the paths that were found", "doesn't stay by the paths that were found"], "optB88-vdW": ["doesn't stay by the paths that were found", "stays in another form", "stays in another form"]}, "SiO₂": {"r²SCAN+rVV10": ["reacts too slowly to stay", "reacts too slowly to stay", "reacts too slowly to stay"], "rev-vdW-DF2": ["reacts too slowly to stay", "reacts too slowly to stay", "reacts too slowly to stay"], "optB88-vdW": ["reacts too slowly to stay", "stays", "stays"], "HSE06-D3(BJ)": ["reacts too slowly to stay", "reacts too slowly to stay", "reacts too slowly to stay"], "ωB97M-V": ["reacts too slowly to stay", "reacts too slowly to stay", "reacts too slowly to stay"]}}, "log10_of_the_precursor's_uptake_on_oxidised Ru_over_that_on_SiO₂": {"without the inhibitor": {"r²SCAN+rVV10": [2.9, 3.1, "0.5 to 4.8"], "rev-vdW-DF2": [1.5, "0.7 to 2.5", "-1.2 to 4.7"], "optB88-vdW": [1.0, "0.4 to 2.1", "-1.5 to 4.3"], "spread": [1.9, 2.7, 2.0]}}, "at_250_C": {"the inhibitor": "By r²SCAN+rVV10, on oxidised Ru the inhibitor doesn't stay by the paths that were found, and on SiO₂ it reacts too slowly to stay. On oxidised Ru the inhibitor would react in about 10^2.1 s, so a longer dose or a slightly lower barrier would leave some of it. On SiO₂ the inhibitor would react in about 10^3.2 s, so a longer dose or a slightly lower barrier would leave some of it. By optB88-vdW, on oxidised Ru it stays in another form. By optB88-vdW, on SiO₂ it stays.", "without the inhibitor": "By r²SCAN+rVV10, on oxidised Ru the precursor is taken up by reacting (O–H* + Ru(tmm)(CO)₃ → O–Ru(CO)₃(tmm·H)*), at about 10^-1 s⁻¹. On oxidised Ru that reaction may have an easier way than the one that is given, so the rate may be too low. On SiO₂ the precursor is taken up by reacting (O–H* + Ru(tmm)(CO)₃ → O–Ru(CO)₃(tmm·H)*), at about 10^-4 s⁻¹. Its calculated uptake is at least tenfold faster on oxidised Ru by r²SCAN+rVV10, but left undecided between the two by rev-vdW-DF2 and optB88-vdW."}}, "run_times": {"about": "Measured hours of all the calculations that this pair draws on, most of which other records share. A card is a GPU.", "programs": ["dft", "dft", "PET-MAD-S 1.6.0", "PET-OMat-S 1.0.0", "dft-python", "dft-python", "simple-dftd3 1.7"], "r²SCAN+rVV10": {"core_hours": 5192.49, "card_hours": 5.08}, "rev-vdW-DF2": {"core_hours": 294.22}, "optB88-vdW": {"core_hours": 343.24}, "HSE06-D3(BJ)": {"core_hours": 3.44, "card_hours": 0.26}, "ωB97M-V": {"core_hours": 17.34, "card_hours": 0.55}, "searches, and other runs": {"core_hours": 2071.25, "card_hours": 0.23}}}